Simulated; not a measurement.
{"formula": "YIr2Sn2", "space_group": "P4/nmm", "property": "optical response and colour of a metal", "method": {"name": "r²SCAN", "program": "dft", "known_error": "In our tests on 21 metals, its reflectance near 633 nm missed the measured one by 4 percentage points in the median, but by 19 to 28 in copper, TiN and AuAl₂, and in an earlier test by 38 in VN."}, "notes": ["The spectrum is that of independent particles, without local fields or spin–orbit coupling. The free electrons' damping isn't calculated, but taken as 0.1 eV. The transitions between bands are smeared by 0.1 eV, and their lifetimes, which would smooth peaks and dips, are left out.", "A reflectance is a flat surface's at normal incidence, and the colour is that of its mirror reflection in daylight. They and ε are means over polarisations. The film is free-standing and has that mean ε, and the sunlight is AM1.5G. The sphere is far smaller than the wavelength, and a value for a range is a mean over photon energy.", "The lowest plasmon is taken as the first energy at which ε₁ rises through zero with an ε₂ under 2, or under 5 if that zero is sharp. The strongest peak of energy loss can lie far higher. Over 8 eV ε₁ often grazes zero, so the plasmon can be many eV wide, and another zero could have counted. Its energy hasn't been tested against measurement."], "values": {"unscreened_plasma_energy_of_free_electrons_eV": 3.73, "least_unscreened_plasma_energy_over_polarisations_eV": 2.5, "polarisation_of_plasmon_and_onset": "across c", "lowest_plasmon_eV": 16.95, "interband_onset_eV": null, "reflectance_percent": {"450 nm": 43, "550 nm": 50, "633 nm": 50, "650 nm": 50}, "permittivity_at_633_nm": {"ε1": 1.2, "ε2": 16}, "interband_ε2": {"0.5 eV": 45, "0.75 eV": 45, "1 eV": 38, "1.25 eV": 24, "1.5 eV": 18, "2 eV": 16, "3 eV": 12, "5 eV": 8.1}, "colour_CIELAB": {"L*": 75, "a*": -1, "b*": 6, "C*": 6}, "sunlight_absorbed_by_an_opaque_piece_percent": 45, "daylight_through_a_10_nm_film_percent": 29, "width_of_hyperbolic_range_eV": 0.0, "absorption_of_a_small_sphere_in_water_um2_per_um3": {"400 to 700 nm": 18, "700 to 1350 nm": 6.1}, "mean_interband_ε2_from_800_to_2500_nm": 34}, "structure": {"origin_choice": 2, "cell": {"a": 4.367, "c": 10.993}, "sites": [["Y", "2c", 0.25, 0.25, 0.2424], ["Ir", "2a", 0.75, 0.25, 0], ["Ir", "2c", 0.25, 0.25, 0.6364], ["Sn", "2b", 0.75, 0.25, 0.5], ["Sn", "2c", 0.25, 0.25, 0.8682]], "relaxed_in": "r²SCAN", "starting_structure": "a calculated one from the Alexandria database"}, "ground_state": {"method": "r²SCAN", "program": "dft", "energy_above_hull_meV_per_atom": 84, "magnetic_order": "none"}, "notes_on_the_results": {"notes": ["The free electrons' plasma energy is 3.73 eV (4.2 across c and 2.5 along c). The plasmon is given for light polarised across c, where the crystal conducts best. That polarisation's ε₁ first rises through zero at 1.08 eV, but with an ε₂ of 21 that is too damped to count as a plasmon. The lowest zero that is sharp, or has little loss, is the plasmon at 16.95 eV.", "For light polarised across c, the ε₂ of the transitions between bands is already over 1 at 0.3 eV, the lowest energy that is looked at, so no onset is given. A clear window, in which it stays under 1 just above the plasmon, is looked for only where the plasmon lies under 5 eV.", "At 633 nm, by axis, ε is 4.0 + 18i across c and −4.3 + 12i along c. Depending on the polarisation, it reflects 49% across c and 54% along c, a contrast of 5 points.", "The absorption of a small sphere of it in water has no strong, clear peak between 0.5 and 5 eV, but rises to 51 μm² per μm³ by 5 eV. The sphere's plasmon needs ε₁ near −3.5 and a small ε₂.", "From 1.08 eV to 2.23 eV, ε₁ is negative for one polarisation and positive for another, and that is the widest of several such stretches. But to count as hyperbolic it has to be larger in size than ε₂ in both, and no such range is 0.05 eV wide. Within that stretch it comes nearest at 1.92 eV, where ε is 4.1 + 18i across c and −4.6 + 13i along c."]}, "run_times": {"this_property": ["r²SCAN single point with independent-particle optics (10 atoms, 294 k-points, 147-point k-mesh for the optics, 166 bands, k·p interpolation between the k-points): 1.9 min on 4 vCPUs (Intel Xeon)."]}}